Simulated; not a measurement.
{"formula": "FeCu4Au5", "space_group": "P4/mmm", "property": "Mössbauer parameters", "of": {"nucleus": "197Au"}, "method": {"name": "r²SCAN", "program": "dft", "known_error": "Those of linear gold(I) were 11 to 38% too small, and those of square-planar gold(III) up to 1.9 mm/s off, most of all where the measured one is near zero. These runs use the DFT code's usual PAW data, as the ground state did."}, "notes": ["The hyperfine field rests on the calculated magnetic order, leaves out its orbital and dipolar parts, which can be as large, and isn't given as a value. It has hardly been tested at this nucleus, and may be several times off.", "Spin–orbit coupling is left out, which can move the gradients at and beside Au. In our tests it moved some heavy elements' by next to nothing, and Bi's in Bi₂Se₃ by over half.", "The gradients are those of the magnetic state, whose order, uneven filling of the orbitals or slight distortion can give a site a gradient or an asymmetry that the structure's symmetry forbids.", "The remaining notes are on the crystal's structure and ground state.", "r²SCAN puts the magnetic metals Cr, Fe and Co too low in energy beside many of their compounds, so one that has been made can seem unstable, most of all where that element is among its competing phases.", "r²SCAN can give a metal moments that are too large, or that the real one lacks, and can choose the wrong order."], "caution": "Some of these results are doubtful; see the notes after them.", "structure": {"cell": {"a": 2.833, "c": 18.24}, "sites": [["Fe", "1a", 0, 0, 0], ["Cu", "2g", 0, 0, 0.203], ["Cu", "2g", 0, 0, 0.4009], ["Au", "1d", 0.5, 0.5, 0.5], ["Au", "2h", 0.5, 0.5, 0.103], ["Au", "2h", 0.5, 0.5, 0.3018]], "relaxed_in": "r²SCAN", "starting_structure": "a calculated one from the Alexandria database"}, "values": {"sites": {"Au1": {"isomer_shift_mm_per_s": null, "quadrupole_splitting_mm_per_s": 0.79, "Vzz_1e21_V_per_m2": 7.49, "asymmetry": 0, "Vzz_axis": "along c", "contact_hyperfine_field_T": null}, "Au2": {"isomer_shift_mm_per_s": null, "quadrupole_splitting_mm_per_s": 0.23, "Vzz_1e21_V_per_m2": 2.15, "asymmetry": 0, "Vzz_axis": "along c", "contact_hyperfine_field_T": null}, "Au3": {"isomer_shift_mm_per_s": null, "quadrupole_splitting_mm_per_s": 0.73, "Vzz_1e21_V_per_m2": 6.92, "asymmetry": 0, "Vzz_axis": "along c", "contact_hyperfine_field_T": null}}}, "ground_state": {"method": "r²SCAN", "program": "dft", "energy_above_hull_meV_per_atom": 28, "magnetic_order": "antiferromagnetic", "kind_of_order_is_decided_in_this_method": false}, "notes_on_the_results": {"notes": ["The parameters are for atoms at rest. Velocities are for the γ ray of 77.3 keV. The splitting has the sign of eQVzz, for the ground level's tabulated quadrupole moment Q of +547 mb (Stone, IAEA, INDC(NDS)-0833, 2021). A site's number counts its element's sites in the structure's order.", "At Au1 the isomer shift comes out as +1.47 mm/s.", "At Au1 the calculation gives a contact hyperfine field of zero.", "At Au2 the isomer shift comes out as +2.17 mm/s.", "At Au2, a coarser mesh of k-points changes the quadrupole splitting by 0.02 mm/s.", "At Au2 the calculation gives a contact hyperfine field of size 96.5 T.", "At Au3 the isomer shift comes out as +1.46 mm/s.", "At Au3, a coarser mesh of k-points changes the quadrupole splitting by 0.04 mm/s.", "At Au3 the calculation gives a contact hyperfine field of size 1.0 T.", "By Löwdin's projections in the DFT code, Au1's d orbitals hold 9.75 electrons, and dxy + dx²−y² − (dxz + dyz)/2 − dz² is −0.02, with z along the axis of Vzz; Au2's d orbitals hold 9.72 electrons, and dxy + dx²−y² − (dxz + dyz)/2 − dz² is 0.00, with z along the axis of Vzz; Au3's d orbitals hold 9.75 electrons, and dxy + dx²−y² − (dxz + dyz)/2 − dz² is −0.02, with z along the axis of Vzz. These counts move charge from anions to cations, so they compare only between sites with like neighbours, and to about 0.03 electron. A positive imbalance makes Vzz more positive, but uneven p orbitals, which aren't counted, often outweigh it.", "The isomer shift is against a source in Pt, from the density at the nucleus by a straight line that is fitted to the measured shifts of 12 sites. It misses those by nearly a fifth of their range, so the shift isn't given as a value."]}, "run_times": {"this_property": ["r²SCAN single point with electric field gradients (20 atoms, 648 k-points, spin-polarised): 4.1 min on 16 vCPUs (Intel Xeon).", "r²SCAN single point with electric field gradients on a coarser k-mesh as a check (20 atoms, 288 k-points, spin-polarised): 3.0 min on 16 vCPUs (Intel Xeon).", "r²SCAN single point (20 atoms, 288 k-points, spin-polarised): 49 s on 16 vCPUs (AMD EPYC).", "Together these used 2.1 vCPU-hours."]}}